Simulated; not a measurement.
{"formula": "CuInSeS", "space_group": "Cc", "property": "point defect", "of": {"defect": "Cu on In's site"}, "method": {"name": "r²SCAN supercell at one k-point, searched from several starting structures in PBEsol, corrected for its size, and set against HSE06's band edges", "program": "VASP 6.6.1, with our DFT code for the band edges and the permittivity, and pydefect 0.10.1 for the correction"}, "notes": ["Charges from +2 to −4 were calculated, in a supercell of 48 atoms whose images lie 10.6 Å apart. There, at one mean-value k-point, away from Γ, VASP relaxed 23 defect structures with PBEsol, and then, with r²SCAN, the best at each charge that the defect held. A relaxation stops, often at its first step in the second functional, once it is predicted to gain under 4 meV more in the first or 8 meV in the second, and that gain is counted. One that runs out of steps may have up to 50 meV left. The size correction (after Kumagai and Oba) uses a static permittivity of 11.5 to 12.0 by axis, from our DFT code's perturbation theory with r²SCAN. That functional gives this crystal a direct gap of only 0.25 eV, so the permittivity is a rough one, from a coarse k-mesh that avoids the points of high symmetry.", "The remaining notes are on the crystal's structure and ground state.", "r²SCAN puts Cu's and Ag's filled d levels too high, so such a compound's gap is typically 0.6 to 1.1 eV too narrow, and can close."], "caution": "Some of these results are doubtful; see the notes after them.", "values": {"host_band_gap_eV": 1.0, "stable_charges": [0, -1, -2], "transition_levels": [{"charges": "0/-1", "above_valence_band_eV": 0.05, "below_conduction_band_eV": 0.96, "kind": "probably a shallow acceptor"}, {"charges": "-1/-2", "above_valence_band_eV": 0.46, "below_conduction_band_eV": 0.54}], "formation_energy_with_fermi_level_at_valence_band_top_eV": {"0": 1.52, "-1": 1.57, "-2": 2.03}, "formation_energy_with_fermi_level_in_mid_gap_eV": 1.03, "growth_for_these_energies": {"favours_the_defect": "most", "chemical_potentials_from_elements_at_0_K_eV": {"Cu": 0.0, "In": -1.27}, "in_equilibrium_with": ["solid CuInS₂ from the Materials Project", "solid Cu₂InS₃ from Alexandria"]}, "opposite_growth": {"chemical_potentials_from_elements_at_0_K_eV": {"Cu": 0.0, "In": -0.49}, "in_equilibrium_with": ["solid CuInSe₂ from the Materials Project", "solid InSe from the Materials Project"], "adds_to_formation_energy_eV": 0.78}, "unpaired_electrons": {"0": null, "-1": 1, "-2": 0}}, "structure": {"cell": {"a": 8.006, "b": 8.007, "c": 6.958, "beta": 125.06}, "sites": [["Cu", "4a", 0, 0.1088, 0], ["In", "4a", 0.0193, 0.3709, 0.4992], ["Se", "4a", 0.3713, 0.1419, 0.2489], ["S", "4a", 0.401, 0.3873, 0.7497]], "relaxed_in": "r²SCAN", "starting_structure": "a calculated one from the Open Quantum Materials Database"}, "ground_state": {"method": "r²SCAN", "program": "our DFT code", "energy_above_hull_meV_per_atom": 2, "magnetic_order": "none"}, "notes_on_the_results": {"notes": ["Aligned by the mean electrostatic potential, HSE06's valence-band top lies 0.63 eV below r²SCAN's, and its conduction-band bottom 0.11 eV above r²SCAN's, whose gap is 0.26 eV with the supercell's settings. Unless it is said below, a deep level stays put while those edges move, so its depth changes by that edge's shift.", "At a charge of 0 and −1 the hole has a wide orbital made of the band's own states, so that hole's energy is counted from the valence-band top, and moves with it from r²SCAN to HSE06.", "At a charge of −2, it has 2 S at 2.29 Å and 2 Se at 2.48 Å, where In had 2 S at 2.51 Å and 2 Se at 2.60 Å. At a charge of −1, with one unpaired electron, it has 2 S at 2.30 Å and 2 Se at 2.47 Å, where In had 2 S at 2.51 Å and 2 Se at 2.60 Å. At a charge of 0, it has 2 S at 2.30 Å and 2 Se at 2.47 Å, where In had 2 S at 2.51 Å and 2 Se at 2.60 Å.", "These energies put the crystal 2 meV per atom above its competing phases of other formulas, which is within the functional's error, so it is taken as level with them, which narrows the chemical potentials' range or fixes them.", "The following capture's numbers are only for information, and aren't settled, since a carrier has a wide orbital, which so small a cell confines. At a charge of −1 the defect can capture an electron from the conduction-band bottom, which frees 0.55 eV. The atoms then move, by 0.8 amu^½ Å in mass-weighted distance, and give 0.06 eV to phonons, so the emission peaks at 0.48 eV. Of that relaxation, 0.05 eV is the correction for the cell's size, mostly for the ions' polarisation beyond it. The motion and its forces are only those within the cell. They relax too little within the cell for the phonons' energy to be told from noise, but by a classical estimate the band is 0.14 eV wide at half its height at 300 K. As it came, that energy is 22 meV, for a Huang–Rhys factor of 2.8, which is only for information. The two states' parabolas cross 0.91 eV up, which is the classical barrier to capture without light. Any error in HSE06's gap passes into these energies.", "Where Cu has a partly filled d or f shell, its levels are less sure, since r²SCAN misplaces such a shell. The spin isn't settled, since with two unpaired electrons the charge of 0 lies only about 0.02 eV higher than with none.", "With the Fermi level at the valence-band top, the formation energy is 1.77 eV at a charge of +1. By these runs that charge is never stable, and in a larger cell the defect may not keep it.", "The level (0/−1) is probably shallow, since nearly all of its depth is the correction for the cell's size. Each charge's spin was chosen at a k-point that splits degenerate levels, and in PBEsol unless another came close there, so a higher one may be the true one. Only the nearest neighbours are listed, so longer bonds may be left out."], "on_the_method": {"known_error": "This sort of defect wasn't checked systematically, but donors' levels deeper than 0.1 eV were 0.4 eV from measured ones on average, and anion vacancies' 0.6 eV; formation energies were 0.5 eV off for Schottky and Frenkel pairs, nearly all in halides, and a like calculation of neutral oxygen vacancies was 0.8 eV off."}}, "run_times": {"this_property": ["Our DFT code, r²SCAN single point (8 atoms, 60 k-points): 11 s on 4 vCPUs (AMD EPYC).", "Our DFT code, HSE06 single point with band energies (8 atoms, 75 k-points, bands at 1 k-point): 77 s on 16 vCPUs (AMD EPYC).", "Our DFT code, r²SCAN single point with band energies (8 atoms, 5×5×5 k-mesh, bands at 4 k-points): 16 s on 4 vCPUs (AMD EPYC).", "Our DFT code, r²SCAN DFPT permittivity and Born charges with their ground state (8 atoms, 48 k-points): 2.9 min on 16 vCPUs (AMD EPYC).", "Our DFT code, r²SCAN DFPT Γ-point phonons with their ground state (8 atoms, 48 k-points): 13 min on 16 vCPUs (AMD EPYC).", "pydefect, finite-size charge corrections, 25 runs: 2 to 3 s each on 4 vCPUs, summing to 53 s.", "Its runs, timed or not, include those on the perfect crystal, and any on an element, but not those behind its hull of competing phases."]}}